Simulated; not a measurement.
{"formula": "NbNiTe5", "space_group": "Cmcm", "property": "band gap", "method": {"name": "HSE06, without phonons or spin–orbit coupling, but for the values that name the coupling", "program": "dft", "known_error": "In our tests HSE06 closed several narrow gaps, of up to 0.3 eV, and an optical one of 0.75 eV. A zero can also be false where the real crystal has a lower symmetry."}, "notes": ["The calculation keeps the crystal's symmetry, so it could miss a gap that needs orbitals or charges to order, or atoms to pair."], "structure": {"cell": {"a": 3.683, "b": 13.386, "c": 15.109}, "sites": [["Ni", "4a", 0, 0, 0], ["Nb", "4c", 0, 0.4891, 0.25], ["Te", "4c", 0, 0.8293, 0.25], ["Te", "8f", 0, 0.1006, 0.1441], ["Te", "8f", 0, 0.3957, 0.0743]], "relaxed_in": "r²SCAN+rVV10", "starting_structure": "a calculated one from the Materials Project"}, "values": {"band_gap_eV": 0.0, "band_gap_with_spin_orbit_eV": 0.0}, "ground_state": {"method": "r²SCAN+rVV10", "program": "dft", "energy_above_hull_meV_per_atom": 0, "band_gap_eV": 0.0, "band_gap_with_spin_orbit_eV": 0.0, "magnetic_order": "none"}, "notes_on_the_results": {"notes": ["When HSE06 is made self-consistent with spin–orbit coupling, there is still no gap."]}, "run_times": {"this_property": ["HSE06 single point with band energies (14 atoms, 40 k-points, bands at 7 k-points): 6.0 min on 16 vCPUs (AMD EPYC).", "HSE06 single point (14 atoms, 40 k-points): 2.0 min on 16 vCPUs (AMD EPYC).", "r²SCAN+SOC single point with band energies (14 atoms, 80 k-points, with a search for the band edges over many further k-points): 32 s on 16 vCPUs (AMD EPYC).", "HSE06+SOC single point with band energies (14 atoms, 40 k-points, bands at 4 k-points): 2.7 h on 16 vCPUs (AMD EPYC).", "r²SCAN single point (14 atoms, 24 k-points): 11 s on 4 vCPUs (AMD EPYC).", "r²SCAN single point (14 atoms, 324 k-points): 17 s on 16 vCPUs (AMD EPYC).", "r²SCAN single point with band energies (14 atoms, 225 k-points, bands at 124 k-points): 26 s on 16 vCPUs (AMD EPYC).", "Together these used 46 vCPU-hours."]}}